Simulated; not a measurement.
{"material": "amorphous Zr₀.₉Al₀.₁O₁.₉₅ on Si", "family": "amorphous insulators on silicon, germanium and other cubic channels", "design": {"channel": "Si", "host": "Zr", "guest": "Al", "share": 0.1, "nitrogen": 0}, "what": "one periodic stack of amorphous Zr₀.₉Al₀.₁O₁.₉₅ and Si(001), with two interfaces", "formula": "Al4Zr34O90Si88", "method": "A stack is periodic, with two abrupt interfaces on Si(001), and has no native oxide, interlayer, hydrogen or fixed charge. The insulator has just enough extra anions to take the electrons of the faces' cut bonds. The insulator was melted and quenched between the faces by the learned potential PET-MAD, with every mass set to 25 u, under restraints that keep the channel whole, its back bonds free of anions, the anions apart and the film unpolarised. Then r²SCAN relaxed it for up to about eight steps at one k-point, with the channel's inner planes held, and lined up the two sides by the potentials at their atoms. The insulator's edges are medians over 6 cells of the glass alone, which PET-MAD quenched and r²SCAN relaxed. They are from PBE0 with 1/ε∞ of exact exchange, in one snapshot of PET-MAD's zero-point and 300 K vibrations. The channel's edges are HSE06's at r²SCAN's lattice, with the valence edge raised as spin–orbit coupling raises r²SCAN's. The code is our DFT code, but for the channel's lattice and spin–orbit shift and the glass's ε∞, which are VASP's.", "check_against_measurements": {"summary": "This method failed its check, against internal photoemission from one group on 12 channels and photoemission from seven groups on silicon. Between channels, a change in the insulator's conduction edge over the channel's valence edge was 0.68 eV off (root mean square), where 0.5 was allowed and predicting no change gives 0.70. A change of insulator was 0.69 eV off for electrons, against 0.64, and 0.87 for holes, against 0.92. Without silica, both were about twice as far off as predicting no change. Against internal photoemission, the conduction edges of insulators other than silica lay 0.5 eV too low on silicon, on average, and 0.5 eV too high on germanium. Barriers for holes were 0.7 eV too high on average, and Al₂O₃'s and HfO₂'s on silicon 0.9 to 2.3 eV too high. Nine of the alloy channels weren't compared, SiGe among them. The channel's gap, which the barrier for electrons subtracts, is unchecked, as are the density, the permittivity and the bonds.", "properties": {}}, "caveats": ["The potential feels no long-range field, and it sets where the ions near the interface end up, and so the interface's dipole. Melting eight pairs again in r²SCAN moved their mean barriers by up to 0.7 eV, and the standard errors leave that out.", "A stack has a gap if r²SCAN gives it over 0.3 eV at its one k-point. The others are averaged in, and the mean is unsound if they are the majority.", "By our own rule, a cell is partly crystallised if its cations' strongest Bragg peak is over half a perfect crystal's. Glassy ones have 0.15 to 0.4 of it, and some lie between.", "The hybrid's gaps of these glasses can miss those of real films by about 2 eV either way. Silica's is 9.9 eV against a measured 8.9 (Afanas'ev and Stesmans, 2000)."], "why_null": "On silicon, melts by this potential put the conduction edges of Al₂O₃, AlN and ZrO₂ 0.9 to 1.7 eV below those from internal photoemission, so such melts' barriers are left null where the cations are mostly Al or mostly Zr.", "against_photoemission": "This very pair wasn't compared. In the check's ZrO₂ on Si, the insulator's conduction edge over the channel's valence edge is 0.57 eV below the median of 3 series of measurements (whose values span 1.0 eV), and the barrier for holes is 0.30 eV above the median of 3 series of measurements (whose values span 0.6 eV). This design may miss by another amount.", "this_stack": {"electron_barrier_ev": null, "hole_barrier_ev": null, "r2scan_gap_at_one_k_point_ev": 1.082}, "mean_of_all_stacks": {"electron_barrier_ev": null, "hole_barrier_ev": null, "percent_with_a_gap": 100.0}, "partly_crystallised": false, "strongest_bragg_peak_of_the_cations": 0.356, "mean_atom_of_the_channel_faces": {"bonds_to_insulator_anions": 2.0, "bonds_to_insulator_cations": 0.0, "bonds_along_the_face": 0.0, "share_with_under_four_bonds": 0.0}, "largest_force_left_ev_angstrom": 0.039, "quench_ps": 13.8, "structure_from_learned_potential": {"lattice_angstrom": [[10.88, 0.0, 0.0], [0.0, 10.88, 0.0], [0.0, 0.0, 30.666]], "sites_fractional": [["Si", 0.9979, 0.9682, 0.4461], ["Si", 0.2737, 0.2891, 0.4368], ["Si", 0.0031, 0.5222, 0.4365], ["Si", 0.2217, 0.7094, 0.453], ["Si", 0.5036, 0.0388, 0.4431], ["Si", 0.7473, 0.1994, 0.4496], ["Si", 0.4999, 0.4693, 0.4457], ["Si", 0.7649, 0.7905, 0.4463], ["Si", 0.1232, 0.3863, 0.3953], ["Si", 0.3779, 0.1417, 0.394], ["Si", 0.1359, 0.8623, 0.4019], ["Si", 0.3824, 0.6223, 0.4064], ["Si", 0.6439, 0.3637, 0.4028], ["Si", 0.8879, 0.112, 0.4011], ["Si", 0.617, 0.8873, 0.4019], ["Si", 0.8666, 0.6429, 0.398], ["Si", 0.0003, 0.2493, 0.3556], ["Si", 0.2517, 0.9999, 0.3563], ["Si", 0.0031, 0.7543, 0.3543], ["Si", 0.2571, 0.5082, 0.3549], ["Si", 0.5109, 0.2581, 0.3532], ["Si", 0.7502, 0.0003, 0.3556], ["Si", 0.4991, 0.7513, 0.3582], ["Si", 0.7518, 0.5019, 0.3563], ["Si", 0.125, 0.125, 0.3104], ["Si", 0.375, 0.375, 0.3104], ["Si", 0.125, 0.625, 0.3104], ["Si", 0.375, 0.875, 0.3104], ["Si", 0.625, 0.125, 0.3104], ["Si", 0.875, 0.375, 0.3104], ["Si", 0.625, 0.625, 0.3104], ["Si", 0.875, 0.875, 0.3104], ["Si", 0.0, 0.0, 0.2661], ["Si", 0.25, 0.25, 0.2661], ["Si", 0.0, 0.5, 0.2661], ["Si", 0.25, 0.75, 0.2661], ["Si", 0.5, 0.0, 0.2661], ["Si", 0.75, 0.25, 0.2661], ["Si", 0.5, 0.5, 0.2661], ["Si", 0.75, 0.75, 0.2661], ["Si", 0.125, 0.375, 0.2217], ["Si", 0.375, 0.125, 0.2217], ["Si", 0.125, 0.875, 0.2217], ["Si", 0.375, 0.625, 0.2217], ["Si", 0.625, 0.375, 0.2217], ["Si", 0.875, 0.125, 0.2217], ["Si", 0.625, 0.875, 0.2217], ["Si", 0.875, 0.625, 0.2217], ["Si", 0.0, 0.25, 0.1774], ["Si", 0.25, 0.0, 0.1774], ["Si", 0.0, 0.75, 0.1774], ["Si", 0.25, 0.5, 0.1774], ["Si", 0.5, 0.25, 0.1774], ["Si", 0.75, 0.0, 0.1774], ["Si", 0.5, 0.75, 0.1774], ["Si", 0.75, 0.5, 0.1774], ["Si", 0.125, 0.125, 0.133], ["Si", 0.375, 0.375, 0.133], ["Si", 0.125, 0.625, 0.133], ["Si", 0.375, 0.875, 0.133], ["Si", 0.625, 0.125, 0.133], ["Si", 0.875, 0.375, 0.133], ["Si", 0.625, 0.625, 0.133], ["Si", 0.875, 0.875, 0.133], ["Si", 0.9951, 0.004, 0.0902], ["Si", 0.2434, 0.2564, 0.0912], ["Si", 0.9976, 0.5026, 0.0869], ["Si", 0.2505, 0.7491, 0.0867], ["Si", 0.5005, 0.9977, 0.0869], ["Si", 0.7477, 0.2516, 0.0876], ["Si", 0.4968, 0.5047, 0.0885], ["Si", 0.7458, 0.7532, 0.0882], ["Si", 0.125, 0.3768, 0.0434], ["Si", 0.363, 0.1277, 0.0495], ["Si", 0.1192, 0.8799, 0.0469], ["Si", 0.376, 0.6245, 0.0399], ["Si", 0.621, 0.3803, 0.0446], ["Si", 0.8719, 0.1244, 0.0438], ["Si", 0.6267, 0.8737, 0.0396], ["Si", 0.8683, 0.6284, 0.0433], ["Si", 0.0145, 0.2335, 0.0014], ["Si", 0.2187, 0.0289, 0.0045], ["Si", 0.9781, 0.7756, 0.0031], ["Si", 0.2736, 0.4711, 0.9972], ["Si", 0.4726, 0.2637, 0.0072], ["Si", 0.7744, 0.9823, 0.9956], ["Si", 0.521, 0.7284, 0.9944], ["Si", 0.7261, 0.5214, 0.9983], ["Zr", 0.7952, 0.5558, 0.6875], ["O", 0.2913, 0.4042, 0.6545], ["O", 0.2026, 0.2265, 0.4766], ["Zr", 0.4866, 0.2455, 0.7791], ["O", 0.576, 0.4927, 0.4923], ["O", 0.0694, 0.0059, 0.4907], ["O", 0.5219, 0.4306, 0.6243], ["O", 0.6229, 0.1201, 0.4621], ["O", 0.0002, 0.4922, 0.8095], ["Zr", 0.8164, 0.855, 0.7474], ["O", 0.4701, 0.7947, 0.9514], ["O", 0.8448, 0.742, 0.6976], ["Zr", 0.341, 0.3924, 0.8963], ["Zr", 0.6743, 0.3101, 0.6263], ["Zr", 0.0016, 0.085, 0.7654], ["Zr", 0.6278, 0.4702, 0.9031], ["O", 0.9884, 0.5029, 0.8963], ["O", 0.277, 0.7063, 0.6178], ["O", 0.3829, 0.2994, 0.8323], ["Al", 0.0848, 0.3914, 0.8522], ["Zr", 0.1235, 0.879, 0.8245], ["O", 0.733, 0.0396, 0.9492], ["Zr", 0.9723, 0.793, 0.6421], ["O", 0.6242, 0.3494, 0.6937], ["O", 0.6846, 0.0727, 0.8515], ["O", 0.4807, 0.0354, 0.8914], ["O", 0.6012, 0.1409, 0.6125], ["O", 0.9911, 0.8896, 0.7703], ["O", 0.0944, 0.1769, 0.5576], ["O", 0.6144, 0.6119, 0.9769], ["O", 0.2918, 0.9476, 0.5578], ["O", 0.1285, 0.4872, 0.7152], ["O", 0.0305, 0.7045, 0.582], ["Zr", 0.2457, 0.1602, 0.8354], ["O", 0.9193, 0.9747, 0.6566], ["O", 0.2481, 0.7455, 0.5033], ["O", 0.3656, 0.6107, 0.6979], ["O", 0.4588, 0.6116, 0.7889], ["O", 0.7001, 0.7594, 0.4924], ["Zr", 0.203, 0.7838, 0.5669], ["O", 0.383, 0.3786, 0.4568], ["O", 0.8916, 0.2478, 0.774], ["O", 0.9546, 0.2975, 0.96], ["O", 0.1176, 0.13, 0.9879], ["O", 0.2342, 0.5087, 0.9469], ["O", 0.8043, 0.8155, 0.6056], ["O", 0.1165, 0.4655, 0.6027], ["Zr", 0.5044, 0.486, 0.5591], ["O", 0.4012, 0.013, 0.4804], ["Zr", 0.7365, 0.0007, 0.6251], ["Zr", 0.1178, 0.6333, 0.9108], ["O", 0.7858, 0.1912, 0.6633], ["Zr", 0.9447, 0.5278, 0.5907], ["O", 0.5427, 0.6598, 0.5708], ["O", 0.4614, 0.5458, 0.8858], ["O", 0.7892, 0.4667, 0.6304], ["O", 0.6142, 0.8815, 0.7674], ["O", 0.8766, 0.1044, 0.5823], ["Zr", 0.2431, 0.2156, 0.6869], ["O", 0.7407, 0.2934, 0.8959], ["O", 0.6641, 0.9335, 0.6798], ["O", 0.8096, 0.7203, 0.7924], ["O", 0.6111, 0.933, 0.5746], ["Zr", 0.8915, 0.6186, 0.836], ["O", 0.3761, 0.3624, 0.9812], ["O", 0.2205, 0.5145, 0.8598], ["Zr", 0.4568, 0.4461, 0.6845], ["O", 0.6119, 0.5977, 0.7045], ["O", 0.8204, 0.2298, 0.4965], ["Zr", 0.2428, 0.3049, 0.5898], ["Zr", 0.7723, 0.4343, 0.5135], ["Al", 0.556, 0.9683, 0.7194], ["Zr", 0.3572, 0.6594, 0.8406], ["O", 0.4225, 0.0808, 0.8037], ["O", 0.8775, 0.8752, 0.9849], ["O", 0.1096, 0.6092, 0.4585], ["O", 0.0479, 0.7104, 0.9627], ["O", 0.3344, 0.4385, 0.5587], ["O", 0.8585, 0.4263, 0.7248], ["O", 0.773, 0.4677, 0.9505], ["Zr", 0.4434, 0.0524, 0.5891], ["O", 0.7996, 0.5854, 0.5488], ["O", 0.9503, 0.3003, 0.867], ["O", 0.5424, 0.1752, 0.9738], ["O", 0.2593, 0.7453, 0.894], ["O", 0.1276, 0.7518, 0.6808], ["O", 0.6509, 0.3605, 0.5598], ["Zr", 0.8213, 0.2039, 0.8349], ["O", 0.1718, 0.0415, 0.7896], ["O", 0.2266, 0.9885, 0.8678], ["O", 0.0864, 0.2213, 0.726], ["O", 0.6616, 0.2784, 0.7914], ["Zr", 0.6818, 0.7657, 0.5572], ["O", 0.3833, 0.3103, 0.7277], ["Zr", 0.7455, 0.2247, 0.7267], ["O", 0.5695, 0.1242, 0.7328], ["Zr", 0.1755, 0.5669, 0.6585], ["O", 0.1156, 0.9109, 0.6132], ["O", 0.2418, 0.7634, 0.8035], ["O", 0.2811, 0.9699, 0.9622], ["Zr", 0.2745, 0.8705, 0.6704], ["O", 0.9114, 0.4629, 0.4723], ["O", 0.4193, 0.8721, 0.7179], ["Zr", 0.6171, 0.1477, 0.9155], ["Zr", 0.0305, 0.3856, 0.7537], ["O", 0.1322, 0.2934, 0.8062], ["O", 0.408, 0.9367, 0.6349], ["O", 0.3471, 0.1841, 0.6313], ["Zr", 0.3617, 0.8978, 0.9114], ["O", 0.8808, 0.8807, 0.4596], ["O", 0.9083, 0.3646, 0.5571], ["O", 0.4651, 0.8174, 0.8531], ["O", 0.3467, 0.182, 0.5504], ["Al", 0.8894, 0.3711, 0.9161], ["Zr", 0.4875, 0.7002, 0.7355], ["Zr", 0.2413, 0.0735, 0.5103], ["O", 0.7383, 0.5417, 0.8611], ["Al", 0.9335, 0.2087, 0.5418], ["O", 0.0182, 0.7398, 0.8609], ["Zr", 0.0342, 0.0799, 0.6193], ["Zr", 0.5465, 0.9657, 0.8283], ["O", 0.111, 0.2353, 0.64], ["O", 0.5134, 0.3201, 0.906], ["O", 0.2055, 0.0331, 0.6867], ["O", 0.8196, 0.047, 0.7427], ["O", 0.1971, 0.2808, 0.8869], ["O", 0.9683, 0.5942, 0.6534], ["O", 0.9447, 0.0711, 0.8281]]}, "structure_after_r2scan": {"lattice_angstrom": [[10.88, 0.0, 0.0], [0.0, 10.88, 0.0], [0.0, 0.0, 30.666]], "sites_fractional": [["Si", 0.9949, 0.9669, 0.4443], ["Si", 0.2731, 0.2863, 0.4365], ["Si", 0.002, 0.5205, 0.4358], ["Si", 0.2205, 0.7072, 0.4514], ["Si", 0.5025, 0.0358, 0.4414], ["Si", 0.7441, 0.1971, 0.4479], ["Si", 0.4992, 0.466, 0.4447], ["Si", 0.7651, 0.7873, 0.4449], ["Si", 0.1222, 0.3835, 0.3957], ["Si", 0.3764, 0.1402, 0.3935], ["Si", 0.1355, 0.8606, 0.4017], ["Si", 0.3823, 0.6207, 0.4065], ["Si", 0.6435, 0.3628, 0.4024], ["Si", 0.886, 0.1112, 0.4], ["Si", 0.6165, 0.8842, 0.4016], ["Si", 0.8664, 0.6411, 0.3976], ["Si", 0.9997, 0.2486, 0.3551], ["Si", 0.2506, 0.9986, 0.3558], ["Si", 0.0024, 0.7533, 0.3539], ["Si", 0.2558, 0.5063, 0.355], ["Si", 0.5098, 0.2566, 0.3529], ["Si", 0.7488, 0.9987, 0.355], ["Si", 0.4983, 0.7497, 0.3576], ["Si", 0.7516, 0.5009, 0.3558], ["Si", 0.125, 0.125, 0.3104], ["Si", 0.375, 0.375, 0.3104], ["Si", 0.125, 0.625, 0.3104], ["Si", 0.375, 0.875, 0.3104], ["Si", 0.625, 0.125, 0.3104], ["Si", 0.875, 0.375, 0.3104], ["Si", 0.625, 0.625, 0.3104], ["Si", 0.875, 0.875, 0.3104], ["Si", 0.0, 0.0, 0.2661], ["Si", 0.25, 0.25, 0.2661], ["Si", 0.0, 0.5, 0.2661], ["Si", 0.25, 0.75, 0.2661], ["Si", 0.5, 0.0, 0.2661], ["Si", 0.75, 0.25, 0.2661], ["Si", 0.5, 0.5, 0.2661], ["Si", 0.75, 0.75, 0.2661], ["Si", 0.125, 0.375, 0.2217], ["Si", 0.375, 0.125, 0.2217], ["Si", 0.125, 0.875, 0.2217], ["Si", 0.375, 0.625, 0.2217], ["Si", 0.625, 0.375, 0.2217], ["Si", 0.875, 0.125, 0.2217], ["Si", 0.625, 0.875, 0.2217], ["Si", 0.875, 0.625, 0.2217], ["Si", 0.0, 0.25, 0.1774], ["Si", 0.25, 0.0, 0.1774], ["Si", 0.0, 0.75, 0.1774], ["Si", 0.25, 0.5, 0.1774], ["Si", 0.5, 0.25, 0.1774], ["Si", 0.75, 0.0, 0.1774], ["Si", 0.5, 0.75, 0.1774], ["Si", 0.75, 0.5, 0.1774], ["Si", 0.125, 0.125, 0.133], ["Si", 0.375, 0.375, 0.133], ["Si", 0.125, 0.625, 0.133], ["Si", 0.375, 0.875, 0.133], ["Si", 0.625, 0.125, 0.133], ["Si", 0.875, 0.375, 0.133], ["Si", 0.625, 0.625, 0.133], ["Si", 0.875, 0.875, 0.133], ["Si", 0.9963, 0.0026, 0.09], ["Si", 0.2445, 0.2548, 0.0912], ["Si", 0.9986, 0.5012, 0.0871], ["Si", 0.251, 0.7482, 0.087], ["Si", 0.501, 0.9967, 0.087], ["Si", 0.7491, 0.2498, 0.0875], ["Si", 0.4982, 0.5028, 0.0886], ["Si", 0.7468, 0.7517, 0.0881], ["Si", 0.1241, 0.3739, 0.0432], ["Si", 0.3634, 0.1252, 0.0493], ["Si", 0.1209, 0.878, 0.0465], ["Si", 0.3755, 0.6216, 0.0401], ["Si", 0.622, 0.3777, 0.0442], ["Si", 0.8722, 0.1223, 0.0431], ["Si", 0.6263, 0.8719, 0.0394], ["Si", 0.8697, 0.6258, 0.043], ["Si", 0.016, 0.2301, 0.0009], ["Si", 0.2196, 0.0272, 0.0041], ["Si", 0.9789, 0.7738, 0.0033], ["Si", 0.2738, 0.4671, 0.998], ["Si", 0.4731, 0.261, 0.0072], ["Si", 0.7755, 0.9777, 0.996], ["Si", 0.5212, 0.724, 0.9952], ["Si", 0.7265, 0.5189, 0.9984], ["Zr", 0.7967, 0.5486, 0.6872], ["O", 0.2914, 0.3935, 0.6537], ["O", 0.2049, 0.2232, 0.4771], ["Zr", 0.4856, 0.2353, 0.7794], ["O", 0.5752, 0.4858, 0.4918], ["O", 0.0648, 0.0081, 0.489], ["O", 0.5216, 0.4213, 0.6238], ["O", 0.6206, 0.1176, 0.461], ["O", 0.0037, 0.4838, 0.8086], ["Zr", 0.8189, 0.8437, 0.7485], ["O", 0.4686, 0.7863, 0.9514], ["O", 0.8464, 0.7347, 0.6976], ["Zr", 0.3382, 0.3846, 0.8991], ["Zr", 0.6735, 0.3004, 0.6255], ["Zr", 0.0003, 0.0774, 0.7673], ["Zr", 0.6266, 0.4603, 0.9035], ["O", 0.9855, 0.4991, 0.8963], ["O", 0.2758, 0.6956, 0.6169], ["O", 0.3815, 0.2867, 0.8321], ["Al", 0.0865, 0.3826, 0.8518], ["Zr", 0.1261, 0.8658, 0.8251], ["O", 0.7311, 0.0327, 0.9492], ["Zr", 0.9721, 0.7849, 0.6406], ["O", 0.6209, 0.3334, 0.6928], ["O", 0.6822, 0.0678, 0.8508], ["O", 0.4808, 0.0246, 0.8911], ["O", 0.6011, 0.1318, 0.6115], ["O", 0.9915, 0.8805, 0.7724], ["O", 0.0916, 0.1702, 0.5574], ["O", 0.6158, 0.6099, 0.977], ["O", 0.2891, 0.9415, 0.557], ["O", 0.1266, 0.4742, 0.7136], ["O", 0.0309, 0.6955, 0.5812], ["Zr", 0.2446, 0.1499, 0.8361], ["O", 0.9172, 0.9659, 0.6541], ["O", 0.2472, 0.7436, 0.5021], ["O", 0.3663, 0.5996, 0.698], ["O", 0.4582, 0.5993, 0.7893], ["O", 0.7012, 0.7522, 0.4911], ["Zr", 0.2029, 0.776, 0.5661], ["O", 0.3826, 0.3756, 0.4564], ["O", 0.8883, 0.2391, 0.7733], ["O", 0.9567, 0.2929, 0.9591], ["O", 0.1196, 0.1279, 0.9864], ["O", 0.2323, 0.5043, 0.9475], ["O", 0.8035, 0.8049, 0.6048], ["O", 0.115, 0.4555, 0.6025], ["Zr", 0.5039, 0.4767, 0.5584], ["O", 0.4005, 0.0065, 0.479], ["Zr", 0.7348, 0.9897, 0.6238], ["Zr", 0.116, 0.6272, 0.9114], ["O", 0.7873, 0.1833, 0.6627], ["Zr", 0.9426, 0.5181, 0.5899], ["O", 0.5441, 0.6498, 0.5699], ["O", 0.4589, 0.5359, 0.8862], ["O", 0.789, 0.4571, 0.6305], ["O", 0.6167, 0.8692, 0.7672], ["O", 0.8741, 0.0947, 0.5804], ["Zr", 0.2416, 0.2049, 0.687], ["O", 0.7391, 0.2859, 0.8968], ["O", 0.6614, 0.9259, 0.6784], ["O", 0.8118, 0.7061, 0.7921], ["O", 0.6109, 0.9229, 0.5741], ["Zr", 0.8922, 0.6055, 0.8364], ["O", 0.376, 0.3589, 0.9799], ["O", 0.2197, 0.5044, 0.8602], ["Zr", 0.4564, 0.4339, 0.684], ["O", 0.6123, 0.5837, 0.7046], ["O", 0.8188, 0.2253, 0.4949], ["Zr", 0.2414, 0.2954, 0.5895], ["Zr", 0.7708, 0.426, 0.512], ["Al", 0.5579, 0.9558, 0.7198], ["Zr", 0.3578, 0.6483, 0.841], ["O", 0.421, 0.0686, 0.8033], ["O", 0.8796, 0.8728, 0.9838], ["O", 0.1086, 0.6069, 0.458], ["O", 0.049, 0.7089, 0.9623], ["O", 0.334, 0.4285, 0.559], ["O", 0.8593, 0.4182, 0.7238], ["O", 0.7723, 0.4629, 0.9504], ["Zr", 0.4407, 0.0439, 0.5887], ["O", 0.8001, 0.5768, 0.5482], ["O", 0.9465, 0.2997, 0.8661], ["O", 0.5413, 0.1715, 0.9735], ["O", 0.2561, 0.739, 0.8925], ["O", 0.127, 0.742, 0.6798], ["O", 0.6506, 0.3526, 0.5594], ["Zr", 0.8172, 0.2001, 0.835], ["O", 0.1704, 0.0312, 0.7906], ["O", 0.2263, 0.9792, 0.868], ["O", 0.0863, 0.2099, 0.7264], ["O", 0.6598, 0.272, 0.7912], ["Zr", 0.6825, 0.7558, 0.5558], ["O", 0.3828, 0.2973, 0.7273], ["Zr", 0.7436, 0.2115, 0.7257], ["O", 0.5719, 0.1111, 0.7343], ["Zr", 0.1745, 0.557, 0.6577], ["O", 0.1137, 0.9019, 0.6122], ["O", 0.2433, 0.7516, 0.8025], ["O", 0.2826, 0.9677, 0.9616], ["Zr", 0.2766, 0.8588, 0.6708], ["O", 0.9096, 0.4602, 0.4715], ["O", 0.4222, 0.8591, 0.7173], ["Zr", 0.6153, 0.1396, 0.9159], ["Zr", 0.029, 0.3751, 0.7531], ["O", 0.1297, 0.2813, 0.8062], ["O", 0.4044, 0.9238, 0.6331], ["O", 0.346, 0.1733, 0.6309], ["Zr", 0.3609, 0.8892, 0.9119], ["O", 0.8794, 0.8783, 0.4588], ["O", 0.9065, 0.3554, 0.5561], ["O", 0.464, 0.8074, 0.8526], ["O", 0.3449, 0.1729, 0.55], ["Al", 0.8877, 0.3669, 0.9162], ["Zr", 0.4888, 0.687, 0.7358], ["Zr", 0.2408, 0.0661, 0.5084], ["O", 0.7386, 0.5269, 0.8609], ["Al", 0.9311, 0.2002, 0.5402], ["O", 0.0178, 0.7294, 0.8602], ["Zr", 0.0323, 0.0713, 0.6172], ["Zr", 0.5456, 0.9567, 0.8286], ["O", 0.1106, 0.2238, 0.64], ["O", 0.5106, 0.3116, 0.9052], ["O", 0.2111, 0.0221, 0.6874], ["O", 0.8221, 0.0351, 0.742], ["O", 0.1947, 0.2745, 0.8868], ["O", 0.967, 0.587, 0.6521], ["O", 0.9408, 0.0681, 0.8293]]}, "definitions": "The barrier for holes is the channel's valence edge less the insulator's, and that for electrons is the insulator's conduction edge less the channel's. By our own rule, the glass's valence edge passes over one filled level for every 20 anions, which in oxides usually puts it 0.2 to 0.7 eV under the highest, and with nitrogen can put it further. Its conduction edge passes over up to as many empty levels that are spread over fewer than ten atoms.", "run_times": ["r²SCAN and HSE06 on the channel's crystal in our DFT code (8 atoms): 26 s on 16 vCPUs (Intel Xeon).", "melt, quench and vibrations of the glass with PET-MAD, 6 runs (103 atoms): 2,084 to 2,220 s each on 4 vCPUs (AMD EPYC).", "r²SCAN relaxation of the glass in our DFT code, 6 runs (103 atoms): 127 to 911 s each on 16 vCPUs (AMD EPYC, Intel Xeon).", "levels of the glass in our DFT code, once with HSE06 and twice with dielectric-dependent PBE0, 6 runs (103 atoms): 203 to 425 s each on 16 vCPUs (AMD EPYC, Intel Xeon).", "melt and quench of the insulator on the channel with PET-MAD, 10 runs (216 atoms): 634 to 1,511 s each on 16 vCPUs (AMD EPYC, Intel Xeon).", "r²SCAN relaxation of the stack in our DFT code, 10 runs (216 atoms): 93 to 169 s each on 16 vCPUs (AMD EPYC, Intel Xeon)."]}